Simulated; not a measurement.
{"formula": "La12Co6Pd", "space_group": "Im-3", "property": "magnetic ground state among collinear orders", "method": {"name": "r²SCAN", "program": "dft", "known_error": "On metals of V to Ni other than oxides and halides in our tests, it told rightly whether a magnet has a net moment or is an antiferromagnet in 82 of 96, made strong magnets' net moments 14% too large on average, and gave moments to 13 of 22 that have no magnetic order. Its competing phases and elements may have used any of our builds. Put on one zero, their energies agreed within 0.13 meV per atom in nine of ten, but about one magnetic run in fifty ended in another state."}, "notes": ["The moments are spins alone, and a site's is that within a sphere whose radius is about 0.4 of its atom's shortest bond.", "The polarisation is averaged over about 0.1 eV.", "Moments that are too large can reverse the polarisation's sign, as they do in iron.", "r²SCAN puts the magnetic metals Cr, Fe and Co too low in energy beside many of their compounds, so one that has been made can seem unstable, most of all where that element is among its competing phases.", "In our tests r²SCAN made most magnetic metals' net moments too large, a few by over half. A weak moment can be several times too large, and even a large one may not be real."], "caution": "Some of these results are doubtful; see the notes after them.", "structure": {"cell": {"a": 10.086}, "sites": [["La", "24g", 0, 0.1909, 0.3061], ["Co", "12e", 0.1125, 0, 0.5], ["Pd", "2a", 0, 0, 0]], "relaxed_in": "r²SCAN", "starting_structure": "a calculated one from the Alexandria database"}, "values": {"magnetic_order": "ferrimagnetic", "kind_of_order_is_decided_in_this_method": false, "net_moment_μB_per_formula_unit": 0.74, "magnetisation_T": 0.017, "site_moments_μB": {"La": [0.0, -0.07], "Co": [0.9, -1.0]}, "spin_polarisation_at_fermi_level_percent": 0, "list_of_orders": [{"order": "the ground state's order (spins opposed in 2/3 of the Co–Co pairs at 4.06 Å and 2/3 at 6.47 Å)", "energy_meV_per_magnetic_atom": -19.8}, {"order": "spins opposed in 1/3 of the Co–Co pairs at 4.06 Å and 2/3 at 6.47 Å", "energy_meV_per_magnetic_atom": -15.6}, {"order": "spins opposed in all of the Co–Co pairs at 4.06 Å and half at 6.47 Å (0.9 μB on only 2/3 of the Co)", "energy_meV_per_magnetic_atom": -10.1}, {"order": "spins opposed in all of the Co–Co pairs at 4.06 Å and none at 6.47 Å", "energy_meV_per_magnetic_atom": -2.6}, {"order": "parallel spins", "energy_meV_per_magnetic_atom": 0}]}, "ground_state": {"method": "r²SCAN", "program": "dft", "energy_above_hull_meV_per_atom": 100}, "notes_on_the_results": {"notes": ["By their coarse meshes of k-points, the list's energies can be several meV off.", "The magnetic order is undecided, since the lowest states are too close to rank with confidence. One of them has opposed spins and no net moment, and the values are for another. Spins are parallel out to 2.27 Å, and opposed in 2/3 of the Co–Co pairs at 4.07 Å.", "This is the lowest state found from ten collinear starts. The list's distances and energies, per Co, are from rougher runs with fewer k-points, on the structure relaxed from parallel spins. With the two compared states relaxed and with the full k-points, this state lies 19.6 meV per Co below parallel spins. The list leaves out the state without moments, which lies at +13.4.", "By our own fit to the orders' energies, the couplings compete. So a non-collinear order, which this search leaves out, is likely to be lower.", "In its magnetic order, a distortion strains the crystal by up to 0.3% and shifts atoms by up to 0.02 Å, which is averaged out in the structure that is given."]}}